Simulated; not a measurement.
{"formula": "YCrO4", "space_group": "I4_1/amd", "property": "the elastic constants, and the bulk, shear and Young's moduli, in HSE06", "method": {"name": "small strains in HSE06, starting from the crystal as relaxed in HSE06", "program": "dft", "run_in": "HSE06", "as_run": ["The DFT code strained the relaxed crystal in HSE06. Its stresses aren't corrected for its coarse k-mesh, since we make no such correction for a magnetic insulator."], "in_general": "The crystal is relaxed in HSE06, with D3 dispersion if its ground state is in HSE06+D3 or has layers, chains or molecules, and strained slightly along each independent direction, in its magnetic order. Each cell's atoms are relaxed on a coarse k-mesh, and r²SCAN's change of stress on a fine one corrects for that, except in magnetic, correlated or nearly gapless insulators. The moduli are Hill's means at 0 K. The DFT code relaxes the crystal and each strained cell's atoms, and gives the stresses. Our own scripts combine them and fit the constants."}, "notes": ["The DFT code strained the relaxed crystal in HSE06. Its stresses aren't corrected for its coarse k-mesh, since we make no such correction for a magnetic insulator."], "caution": "Some of these results are doubtful; see the notes after them.", "values": {"bulk_modulus_in_HSE06_in_GPa": 134, "shear_modulus_in_HSE06_in_GPa": 51, "Young's_modulus_in_HSE06_in_GPa": 137}, "structure": {"origin_choice": 2, "cell": {"a": 7.112, "c": 6.216}, "sites": [["Y", "4a", 0, 0.75, 0.125], ["Cr", "4b", 0, 0.25, 0.375], ["O", "16h", 0, 0.0685, 0.2019]], "relaxed_in": "HSE06", "starting_structure": "a measured one from the Crystallography Open Database"}, "notes_on_the_results": {"notes": ["Elastic constants in GPa (atoms relaxed under strains of about 1%, x along a and y in the plane of a and b, averaged over magnetic domains): C₁₁ = 220, C₁₂ = 57.2, C₁₃ = 89.1, C₃₃ = 328, C₄₄ = 52.8, C₆₆ = 18.0.", "A polycrystal, by Hill's mean: bulk modulus 134 GPa, shear modulus 51.5 GPa, Young's modulus 137 GPa, Poisson's ratio 0.33. The crystal is so anisotropic that the mean is only a rough guide, since Reuss's and Voigt's bounds put the shear modulus between 42.8 and 60.2 GPa."]}, "run_times": {"this_calculation": ["HSE06 relaxation in a fixed cell for the elastic constants, 9 runs (24 atoms, 30 k-points, spin-polarised): from 24 min (7 steps) to 1.8 h (8 steps) on 16 vCPUs, summing to 7.0 h."]}}